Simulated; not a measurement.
{"formula": "MnFe2", "space_group": "C2/m", "property": "magnetic ground state among collinear orders", "method": {"name": "r²SCAN", "program": "dft", "known_error": "On metals of V to Ni other than oxides and halides in our tests, it told rightly whether a magnet has a net moment or is an antiferromagnet in 82 of 96, made strong magnets' net moments 14% too large on average, and gave moments to 13 of 22 that have no magnetic order. Its competing phases and elements may have used any of our builds. Put on one zero, their energies agreed within 0.13 meV per atom in nine of ten, but about one magnetic run in fifty ended in another state."}, "notes": ["The moments are spins alone, and a site's is that within a sphere whose radius is about 0.4 of its atom's shortest bond.", "A label such as Fe1 counts that element's sites, in the structure's order.", "r²SCAN puts the magnetic metals Cr, Fe and Co too low in energy beside many of their compounds, so one that has been made can seem unstable, most of all where that element is among its competing phases.", "Plain r²SCAN's moments in the antiferromagnetic metals that we tested were about right where the measured ones are large, but 1 to 2 μB too high where those are about 2 μB or less. Plain r²SCAN also gives moments, small or large, to many metals that have no magnetic order.", "r²SCAN's large moments on Mn made several metals' volumes over 5% too large in our tests."], "caution": "Some of these results are doubtful; see the notes after them.", "values": {"magnetic_order": "antiferromagnetic", "kind_of_order_is_decided_in_this_method": true, "net_moment_μB_per_formula_unit": 0.0, "site_moments_μB": {"Mn": [3.28, -3.28], "Fe1": [2.76, -2.76], "Fe2": [2.72, -2.72]}, "list_of_orders": [{"order": "the ground state's order (spins opposed in none of the Fe1–Fe2 pairs at 2.42 Å, none at 2.48 Å, none of the Fe1–Fe1 pairs at 2.53 Å, none of the Fe1–Mn pairs at 2.55 Å and all of the Mn–Mn pairs at 2.55 Å)", "energy_meV_per_magnetic_atom": -87}, {"order": "spins opposed in none of the Fe1–Fe2 pairs at 2.42 Å, none at 2.48 Å, all of the Fe1–Fe1 pairs at 2.53 Å, all of the Fe1–Mn pairs at 2.55 Å and all of the Mn–Mn pairs at 2.55 Å", "energy_meV_per_magnetic_atom": -76}, {"order": "parallel spins", "energy_meV_per_magnetic_atom": 0}, {"order": "Fe opposed to Mn (spins opposed in none of the Fe1–Fe2 pairs at 2.42 Å, none at 2.48 Å, none of the Fe1–Fe1 pairs at 2.53 Å, all of the Fe1–Mn pairs at 2.55 Å and none of the Mn–Mn pairs at 2.55 Å)", "energy_meV_per_magnetic_atom": 18.5}, {"order": "spins opposed in all of the Fe1–Fe2 pairs at 2.42 Å, none at 2.48 Å, all of the Fe1–Fe1 pairs at 2.53 Å, all of the Fe1–Mn pairs at 2.55 Å and all of the Mn–Mn pairs at 2.55 Å", "energy_meV_per_magnetic_atom": 98}]}, "structure": {"cell": {"a": 8.894, "b": 3.026, "c": 5.768, "beta": 107.86}, "sites": [["Mn", "4i", 0.1624, 0, 0.0779], ["Fe", "4i", 0.1657, 0, 0.5779], ["Fe", "4i", 0.498, 0, 0.2653]], "relaxed_in": "r²SCAN", "starting_structure": "a calculated one from the Alexandria database"}, "ground_state": {"method": "r²SCAN", "program": "dft", "energy_above_hull_meV_per_atom": 72}, "notes_on_the_results": {"notes": ["By their coarse meshes of k-points, the list's energies can be several meV off.", "The crystal's relaxation moved far from the starting structure.", "Spins are parallel out to 2.48 Å, and opposed in all of the Mn–Mn pairs at 2.53 Å and in half of the Fe2–Mn pairs at 2.56 Å.", "This is the lowest state found from 50 collinear starts. The list's distances and energies, per Mn or Fe atom, are from rougher runs with fewer k-points, on one structure from earlier in the search, far from the final one. With the two compared states relaxed and with the full k-points, this state lies 99 meV per Mn or Fe atom below parallel spins. The list leaves out further states, from +39 up.", "A start with parallel spins that is relaxed from this order's structure ends 71 meV per Mn or Fe atom above it. So the larger difference holds a change of structure, and isn't only a coupling of the spins."]}}